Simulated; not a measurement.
{"series": "on amorphous HfO₂ with 6.7 OH per nm²: M(NMe₂)₄ binds at O–H and loses NMe₂ as HNMe₂", "what_changes": "the central atom M", "about": "These values are gathered from the members' own records, and the series may have further members that aren't given here. A pair of members is compared in the methods that have both. The methods disagree on it if two put it in opposite orders, each by more than any stated margin, and it's otherwise too close to tell if one is within that margin. Signs are counted likewise. A percentage is null where the mean size is within the margin. Agreement between methods doesn't show that they're right.", "quantities": [{"quantity": "the adsorption energy, in eV", "methods_and_checks": ["Plane-wave PAW DFT on slabs in the DFT code, with no zero-point terms. A learned potential proposed the structures, r²SCAN+rVV10 converged them, and any other method is a single point on those. This sort of step missed our check against measurements. Against 4 measured apparent activation energies, of silanes with silica's OH and of water with Al–CH₃, with zero-point terms added, r²SCAN+rVV10 was off by 0.27 eV on average (31% of their mean size), and too low in 2. On the same structures the error was 0.26 eV (30%) in HSE06-D3(BJ), 0.28 eV (33%) in rev-vdW-DF2, 0.48 eV (56%) in RPBE. Of 5 differences over 0.3 eV between those cases, r²SCAN+rVV10 had the right sign in 3, and was off by 0.45 eV (55%) on average. One reference was measured in supercritical CO₂, and one is our slope through two measured rates. No barrier of a metal precursor, or on a nitride, was checked. As a rough test of energies, one molecule's ligand exchanges in r²SCAN+rVV10 released this share of a whole cycle's measured heat, which includes the film's condensation: 72% for Al₂O₃. RPBE has no dispersion term, so can put a state that dispersion binds, as it does a large adsorbed molecule, far too high. The methods' agreement is therefore also counted without it."], "members": [{"member": "Hf", "note": "Its own record lists a doubt. In its adsorbed state a bond of the surface's own has already changed. It lies at whichever site of one amorphous patch its own search chose, so a difference from another member can be that of their sites.", "r²SCAN+rVV10": -2.19, "HSE06-D3(BJ)": -2.18, "rev-vdW-DF2": -1.83, "RPBE": -0.07, "ωB97M-V": -2.24}, {"member": "Zr", "note": "In its adsorbed state a bond of the surface's own has already changed. It lies at whichever site of one amorphous patch its own search chose, so a difference from another member can be that of their sites.", "r²SCAN+rVV10": -2.2, "HSE06-D3(BJ)": -2.2, "rev-vdW-DF2": -1.86, "RPBE": -0.1, "ωB97M-V": -2.25}], "agreement": {"margin": 0.03, "all methods but RPBE": {"on_each_member's_sign": {"agree": 2, "disagree": 0}, "on_each_pair's_order": {"agree": 0, "disagree": 0, "too_close_to_tell": 1}}, "all methods": {"on_each_member's_sign": {"agree": 2, "disagree": 0}, "on_each_pair's_order": {"agree": 0, "disagree": 0, "too_close_to_tell": 1}}, "HSE06-D3(BJ) against r²SCAN+rVV10": {"on_each_member's_sign": {"agree": 2, "disagree": 0}, "on_each_pair's_order": {"agree": 0, "disagree": 0, "too_close_to_tell": 1}, "mean_difference": 0.005, "mean_absolute_difference_as_percent_of_the_mean_size": 0.2, "mean_absolute_difference_in_changes_between_members_as_percent_of_their_mean_size": null}, "rev-vdW-DF2 against r²SCAN+rVV10": {"on_each_member's_sign": {"agree": 2, "disagree": 0}, "on_each_pair's_order": {"agree": 0, "disagree": 0, "too_close_to_tell": 1}, "mean_difference": 0.35, "mean_absolute_difference_as_percent_of_the_mean_size": 15.9, "mean_absolute_difference_in_changes_between_members_as_percent_of_their_mean_size": null}, "ωB97M-V against r²SCAN+rVV10": {"on_each_member's_sign": {"agree": 2, "disagree": 0}, "on_each_pair's_order": {"agree": 0, "disagree": 0, "too_close_to_tell": 1}, "mean_difference": -0.05, "mean_absolute_difference_as_percent_of_the_mean_size": 2.3, "mean_absolute_difference_in_changes_between_members_as_percent_of_their_mean_size": null}, "RPBE against r²SCAN+rVV10": {"on_each_member's_sign": {"agree": 2, "disagree": 0}, "on_each_pair's_order": {"agree": 0, "disagree": 0, "too_close_to_tell": 1}, "mean_difference": 2.11, "mean_absolute_difference_as_percent_of_the_mean_size": 96.1, "mean_absolute_difference_in_changes_between_members_as_percent_of_their_mean_size": null}}}, {"quantity": "the reaction energy, in eV", "methods_and_checks": ["Plane-wave PAW DFT on slabs in the DFT code, with no zero-point terms. A learned potential proposed the structures, r²SCAN+rVV10 converged them, and any other method is a single point on those. This sort of step missed our check against measurements. Against 4 measured apparent activation energies, of silanes with silica's OH and of water with Al–CH₃, with zero-point terms added, r²SCAN+rVV10 was off by 0.27 eV on average (31% of their mean size), and too low in 2. On the same structures the error was 0.26 eV (30%) in HSE06-D3(BJ), 0.28 eV (33%) in rev-vdW-DF2, 0.48 eV (56%) in RPBE. Of 5 differences over 0.3 eV between those cases, r²SCAN+rVV10 had the right sign in 3, and was off by 0.45 eV (55%) on average. One reference was measured in supercritical CO₂, and one is our slope through two measured rates. No barrier of a metal precursor, or on a nitride, was checked. As a rough test of energies, one molecule's ligand exchanges in r²SCAN+rVV10 released this share of a whole cycle's measured heat, which includes the film's condensation: 72% for Al₂O₃. RPBE has no dispersion term, so can put a state that dispersion binds, as it does a large adsorbed molecule, far too high. The methods' agreement is therefore also counted without it."], "members": [{"member": "Hf", "note": "Its own record lists a doubt. In RPBE another of its products lies lower. It lies at whichever site of one amorphous patch its own search chose, so a difference from another member can be that of their sites.", "r²SCAN+rVV10": -2.44, "HSE06-D3(BJ)": -2.51, "rev-vdW-DF2": -2.04, "RPBE": -0.36, "ωB97M-V": -2.52}, {"member": "Zr", "note": "In RPBE another of its products lies lower. It lies at whichever site of one amorphous patch its own search chose, so a difference from another member can be that of their sites.", "r²SCAN+rVV10": -2.35, "HSE06-D3(BJ)": -2.54, "rev-vdW-DF2": -2.0, "RPBE": -0.26, "ωB97M-V": -2.5}], "agreement": {"margin": 0.03, "all methods but RPBE": {"on_each_member's_sign": {"agree": 2, "disagree": 0}, "on_each_pair's_order": {"agree": 0, "disagree": 0, "too_close_to_tell": 1}}, "all methods": {"on_each_member's_sign": {"agree": 2, "disagree": 0}, "on_each_pair's_order": {"agree": 0, "disagree": 0, "too_close_to_tell": 1}}, "HSE06-D3(BJ) against r²SCAN+rVV10": {"on_each_member's_sign": {"agree": 2, "disagree": 0}, "on_each_pair's_order": {"agree": 0, "disagree": 0, "too_close_to_tell": 1}, "mean_difference": -0.13, "mean_absolute_difference_as_percent_of_the_mean_size": 5.4, "mean_absolute_difference_in_changes_between_members_as_percent_of_their_mean_size": 133.3}, "rev-vdW-DF2 against r²SCAN+rVV10": {"on_each_member's_sign": {"agree": 2, "disagree": 0}, "on_each_pair's_order": {"agree": 1, "disagree": 0}, "mean_difference": 0.375, "mean_absolute_difference_as_percent_of_the_mean_size": 15.7, "mean_absolute_difference_in_changes_between_members_as_percent_of_their_mean_size": 55.6}, "ωB97M-V against r²SCAN+rVV10": {"on_each_member's_sign": {"agree": 2, "disagree": 0}, "on_each_pair's_order": {"agree": 0, "disagree": 0, "too_close_to_tell": 1}, "mean_difference": -0.115, "mean_absolute_difference_as_percent_of_the_mean_size": 4.8, "mean_absolute_difference_in_changes_between_members_as_percent_of_their_mean_size": 77.8}, "RPBE against r²SCAN+rVV10": {"on_each_member's_sign": {"agree": 2, "disagree": 0}, "on_each_pair's_order": {"agree": 1, "disagree": 0}, "mean_difference": 2.08, "mean_absolute_difference_as_percent_of_the_mean_size": 87.1, "mean_absolute_difference_in_changes_between_members_as_percent_of_their_mean_size": 11.1}}}]}